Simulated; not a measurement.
{"formula": "Ti5WZn4", "space_group": "P4/mmm", "property": "magnetic moments under pressure", "method": {"name": "r²SCAN, from cells of slightly less and more volume with the shape and atoms relaxed, at 0 K", "program": "dft", "known_error": "In our tests of r²SCAN on three strongly magnetic metals, the net moment's fall with pressure was within 12% of the measured one in two of them, but three times too small in YFe₂, and in 29 crystals whose d ln m/d ln V was 1 or more, another meta-GGA found no magnetic order in half, and typically differed by a factor of two in the rest."}, "notes": ["The values leave out spin–orbit coupling."], "caution": "The crystal's structure or ground state is in some doubt; see the notes after the results.", "structure": {"cell": {"a": 3.181, "c": 15.409}, "sites": [["Ti", "1a", 0, 0, 0], ["Ti", "2g", 0, 0, 0.1991], ["Ti", "2g", 0, 0, 0.4031], ["W", "1d", 0.5, 0.5, 0.5], ["Zn", "2h", 0.5, 0.5, 0.0989], ["Zn", "2h", 0.5, 0.5, 0.3014]], "relaxed_in": "r²SCAN", "starting_structure": "a calculated one from the Alexandria database"}, "values": {"log_moment_slope_with_log_volume": 2.74, "hydrostatic_bulk_modulus_GPa": 127}, "ground_state": {"method": "r²SCAN", "program": "dft", "energy_above_hull_meV_per_atom": 24, "magnetic_order": "antiferromagnetic"}, "notes_on_the_results": {"notes": ["With 2% less and more volume (steps of 0.02 in ln V), and the shape and atoms relaxed, in the same magnetic order, the pressure changes by +2.64 and −2.42 GPa, which is a bulk modulus of 127 GPa. Each 1% of volume changes a by 0.30% and c by 0.41%.", "The integral of the spin density's size, which is 0.29 μB per atom, changes by −5.64% when squeezed and by +5.32% when stretched, so d ln m/d ln V is 2.74.", "The remaining notes are on the crystal's structure and ground state.", "Only some starts reach its moments, and DFT often gives such a metal moments that the real one lacks, so this one's may not be real.", "In its magnetic order, a distortion strains the crystal by up to 0.9%, which is averaged out in the structure that is given."]}, "run_times": {"this_property": ["r²SCAN relaxation in a fixed cell, 8 runs (20 atoms, 288 k-points, spin-polarised): from 46 s (2 steps) to 2.3 min (3 steps) on 16 vCPUs, summing to 9.8 min."]}}